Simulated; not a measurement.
{"formula": "CaRhPd", "space_group": "Imma", "property": "magnetic ground state among collinear orders", "method": {"name": "r²SCAN", "program": "dft", "known_error": "On metals with no moment on V to Ni or in an f shell in our tests, it told rightly whether a magnet has a net moment or is an antiferromagnet in 4 of 7, gave moments to 7 of 18 that have no magnetic order, and made weak magnets' moments several times too large. Its competing phases and elements may have used any of our builds. Put on one zero, their energies agreed within 0.13 meV per atom in nine of ten, but about one magnetic run in fifty ended in another state."}, "notes": ["The moments are spins alone, and a site's is that within a sphere whose radius is about 0.4 of its atom's shortest bond."], "caution": "Some of these results are doubtful; see the notes after them.", "structure": {"cell": {"a": 5.263, "b": 5.388, "c": 7.667}, "sites": [["Ca", "4e", 0, 0.25, 0.6218], ["Rh", "4c", 0.25, 0.25, 0.25], ["Pd", "4a", 0, 0, 0]], "relaxed_in": "r²SCAN", "starting_structure": "a calculated one from the Alexandria database"}, "values": {"magnetic_order": "ferromagnetic", "kind_of_order_is_decided_in_this_method": false, "net_moment_μB_per_formula_unit": 0.22, "magnetisation_T": 0.046, "site_moments_μB": {"Rh": 0.22}, "spin_polarisation_at_fermi_level_percent": -17, "list_of_orders": [{"order": "parallel spins", "energy_meV_per_magnetic_atom": 0}, {"order": "spins opposed in half of the Rh–Rh pairs at 4.69 Å", "energy_meV_per_magnetic_atom": 1.0}, {"order": "spins opposed in all of the Rh–Rh pairs at 4.69 Å", "energy_meV_per_magnetic_atom": 4.0}, {"order": "no moments", "energy_meV_per_magnetic_atom": 5.2}]}, "ground_state": {"method": "r²SCAN", "program": "dft", "energy_above_hull_meV_per_atom": 20}, "notes_on_the_results": {"notes": ["By their coarse meshes of k-points, the list's energies can be several meV off.", "The polarisation is averaged over about 0.1 eV, and is negative since it favours the minority spin.", "The magnetic order is undecided, since the lowest states are too close to rank with confidence. The values are for one of them. DFT often gives a metal weak moments that the real one lacks, so this one's may not be real.", "This is the lowest state found from eight collinear starts. The list's distances and energies, per Rh, are from rougher runs with fewer k-points, on the structure relaxed from parallel spins. With the two compared states relaxed and with the full k-points, the best other state lies 0.9 meV per Rh higher."]}}